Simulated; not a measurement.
{"formula": "KPbP", "space_group": "P6_3mc", "property": "band gap", "method": {"name": "HSE06, without phonons or spin–orbit coupling, but for the values that name the coupling", "program": "dft", "known_error": "In our tests on 27 semiconductors to which it gave under 1 eV, HSE06 missed the measured gap by 0.2 eV on average."}, "notes": ["HSE06's band edges were sought on its k-mesh, at points where the ground state's bands lie at or near their edges, and where its own levels pointed to a narrower gap. So a place that symmetry doesn't fix is usually taken from those bands, and is only rough.", "The change that spin–orbit coupling makes to the gap is from HSE06 made self-consistent with it.", "In our tests on 16 gaps under 4 eV, HSE06 with the coupling was 0.2 eV narrower than measured on average, and it can be 1 eV narrower in an ionic crystal.", "Coordinates of k are in the reciprocal axes of the conventional cell."], "values": {"band_gap_eV": 0.94, "gap_type": "indirect", "valence_top_at": "near k = (0.08, 0, 0)", "conduction_bottom_at": "Γ", "least_direct_gap_eV": 1.03, "least_direct_gap_at": "Γ", "band_gap_with_spin_orbit_eV": 0.81, "least_direct_gap_with_spin_orbit_eV": 0.87}, "structure": {"cell": {"a": 4.14, "c": 12.367}, "sites": [["K", "2b", "1/3", "2/3", 0], ["Pb", "2a", 0, 0, 0.2264], ["P", "2b", "1/3", "2/3", 0.3329]], "relaxed_in": "r²SCAN+rVV10", "starting_structure": "a calculated one, made by putting other elements into a structure from the Materials Project or the Crystallography Open Database and relaxing it with the learned potential PET-OMat"}, "ground_state": {"method": "r²SCAN+rVV10", "program": "dft", "energy_above_hull_meV_per_atom": 5, "band_gap_eV": 0.77, "band_gap_with_spin_orbit_eV": 0.63, "magnetic_order": "none"}, "notes_on_the_results": {"notes": ["At their nearest, the two edges' k-points lie 0.13 Å⁻¹ apart."]}, "run_times": {"this_property": ["HSE06 single point with band energies, 2 runs (6 atoms, bands at 3 k-points): 13 s (32 k-points) and 25 s (147 k-points) on 16 vCPUs.", "HSE06+SOC single point with band energies (6 atoms, 32 k-points, bands at 3 k-points): 2.5 min on 16 vCPUs (Intel Xeon).", "Together these used 51 vCPU-minutes."]}}